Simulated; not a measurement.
{"formula": "Mg3Pt12Ga", "space_group": "P4/mmm", "property": "Bader charges", "method": {"name": "r²SCAN, with Bader's analysis of the density", "program": "our DFT code", "known_error": "In our tests on over 100 crystals, our DFT code's and VASP's mean charges of an element differed by 0.01 e in the median, and by about 0.3 e at most, in perchlorates, where our DFT code's match a calculation with all the electrons."}, "notes": ["Sites are numbered by element in the order of the structure's list, and are given only where an element's atoms differ by 0.05 e or more.", "A Bader charge is not an oxidation state: in a salt it's usually smaller, and in an alloy it also counts how the atoms share the space.", "Our own script averages the atoms' charges, and gives any maximum of the density on a bond between two like atoms of a non-metal or metalloid to those atoms.", "Electrons between the atoms, as in an electride, count as an atom's unless the density has a maximum there.", "The values leave out spin–orbit coupling."], "values": {"mean_charges_e": {"Mg": 1.66, "Pt": -0.5, "Ga": 0.99}, "charges_of_unlike_sites_e": {"Pt1": -0.56, "Pt2": -0.33, "Pt3": -0.55, "Pt4": -0.55, "Pt5": -0.45}, "mean_basin_volumes_Å3": {"Mg": 4.9, "Pt": 18.0, "Ga": 10.2}}, "structure": {"cell": {"a": 3.924, "c": 15.688}, "sites": [["Mg", "1a", 0, 0, 0], ["Mg", "2g", 0, 0, 0.2512], ["Pt", "1c", 0.5, 0.5, 0], ["Pt", "1d", 0.5, 0.5, 0.5], ["Pt", "2h", 0.5, 0.5, 0.251], ["Pt", "4i", 0, 0.5, 0.1254], ["Pt", "4i", 0, 0.5, 0.3767], ["Ga", "1b", 0, 0, 0.5]], "relaxed_in": "r²SCAN", "starting_structure": "a calculated one from the Alexandria database"}, "ground_state": {"method": "r²SCAN", "program": "our DFT code", "energy_above_hull_meV_per_atom": 5, "magnetic_order": "none"}, "run_times": {"this_property": ["Our DFT code, r²SCAN single point with Bader charges (16 atoms, 864 k-points): 40 s on 16 vCPUs (Intel Xeon)."]}}